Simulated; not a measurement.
{"property": "core-level binding energies and their shifts (XPS)", "surface": "bare GaAs(110)", "species": "InMe3 (trimethylindium), after a reaction on the surface. It is split into C2H6In (bonded to the surface's As) and CH3 (bonded to the surface's Ga). Within the adsorbate 1 In–C bond opened.", "structure_from": "r²SCAN+rVV10 in our DFT code relaxed it, after a search with a learned potential. That search was for the whole adsorbate and met this product on the way, so other products may lie lower, and the barrier to it wasn't calculated. In that functional it lies at -1.81 eV from the clean slab and the free adsorbate.", "series": ["Core levels of the products of the adsorption of the compounds MMe3 on bare GaAs(110), changing the central atom M", "Core levels of the products of the adsorption of InMe3 on the bare (110) faces of zinc-blende semiconductors, changing the compound"], "slab": "The slab was cut from the bulk crystal, with 5 atomic layers and a bare, relaxed back. The lowest 2 are held. Here its cell has 30 Ga, 30 As, In, 3 C and 9 H in all, on 1.35 nm², which makes 0.74 of the added species per nm².", "definition": "A binding energy is the energy that takes one electron out of that atom's core shell, with the other electrons relaxed and the nuclei held, as in the main line of an X-ray photoelectron spectrum (XPS). It counts from the clean face's vacuum level, with the substrate's own lines held where they are on the clean face, as spectra are aligned in practice. A measured spectrum counts from the sample's Fermi level, and so lies several eV lower, so it's the distances between the lines here, the substrate's included, that compare with one. A shift is this line less the other, so that a positive one is a higher binding energy. Its initial-state part is the change in the depth of the shell's Kohn–Sham level without a hole, and its final-state part is the rest, which is negative where the hole is better screened. Satellites, multiplets and vibrations are left out.", "method": "Plane-wave PAW DFT in VASP 6.6.1, in r²SCAN, HSE06 and PBEsol, all on that one structure, with a cutoff of 450 eV, real-space projectors, Gaussian smearing of 0.05 eV, a shifted 2×2 mesh, and the Coulomb kernel cut off across the vacuum. The PAW files are Ga_d, As_GW, In_d, C and H. Each energy is the difference of two self-consistent total energies, with and without the hole (ΔSCF). The hole is spherical and has no spin, and the rest of the core is frozen. The runs have no spin. The electron leaves the slab. Our own classical correction turns the thin slab, with a hole in every cell, into a thick solid with one hole. It treats the hole as a charge in a layered dielectric (after Komsa and Pasquarello, Phys. Rev. Lett. 110, 095505, 2013), whose permittivity is the slab's own answer to a field in r²SCAN. With a hole the bands' fillings are held, with few or no empty bands, so VASP's warnings of too few bands and of their order are expected. The energy is minimised until a step gains under 3 meV, or for at most 16 steps (twice, if those still gain over 30), in PBEsol from the ground state's orbitals, and then in each other functional from the last one's. That aims at the state which grows out of the ground state, though where the hole pulls an empty level down, electrons can drift into it. HSE06 took one point of that mesh, plus r²SCAN's change from there to the whole mesh. Charges are Bader's, from critic2, and count the hole's own. They're only a rough guide to a shift, since a hole makes its atom's basin swell, and the border between two atoms of one element moves easily. So a species' gain of Bader electrons overstates what the hole draws from the slab, most of all where its atom is bonded to the surface. A bond here is a distance within about 0.4 Å of the sum of two covalent radii.", "scale": "The calculation gives only differences, so each functional is made to match one measured line of each element, which no shift depends on: In 3d5/2 at 443.9 eV from the Fermi level in indium (as given by the X-Ray Data Booklet), with HSE06 made to match r²SCAN on InMe3 gas instead; C 1s at 290.84 eV in CH4 gas (as given by Wang and Chong, 2025); Ga 2p3/2 at 1116.4 eV from the Fermi level in gallium (as given by the X-Ray Data Booklet), with HSE06 made to match r²SCAN on GaMe3 gas instead; As 3d5/2 at 41.7 eV from the Fermi level in arsenic (as given by the X-Ray Data Booklet), with HSE06 made to match r²SCAN on AsH3 gas instead. ", "known_errors": "Our lab check was on bare and ended faces of Si, Ge, diamond and SiC, small organic molecules on Si and Ge, and bare III–V faces. r²SCAN missed 31 measured shifts between two lines of one element in one sample by 0.12 eV on average, or 25% of their mean size (HSE06 by 0.12 eV and PBEsol by 0.14 eV), and by 0.6 at most, and had the right sign in 24 of the 25 of 0.2 eV or more. It missed 6 distances between lines of unlike elements by 0.17 eV on average, or 0.06% (HSE06 by 0.16 eV and PBEsol by 0.24 eV), and by 0.3 at most. In a change of those from one species or surface to another it missed by 0.23 eV, or 25% of the changes' mean size. That met our own marks. It had no case like this one, with such a species on this sort of substrate, so these values' errors may be larger. The scale of In, Ga and As is set in a metallic crystal, and carries over to other materials less well. On such scales r²SCAN's binding energies of gases were off from measurements by -0.1 to +0.1 eV for Sn, -1.2 to -0.3 eV for Ti, -1.1 to -0.3 eV for Cr, +0.3 to +0.4 eV for Fe and +0.2 to +0.9 eV for Co (at most 0.3%), and no other element was tested. A distance between such a line and another element's has that error too, and shifts between like compounds should be surer. On the molecules by which we chose the PAW files, r²SCAN's shifts differed on average from those of all-electron PySCF, whose whole core relaxes, by 0.04 eV for In (2%; 3 molecules; 0.08 eV in the final-state part alone), 0.05 eV for C (1%; 10 molecules; 0.03 eV in the final-state part alone), 0.04 eV for Ga (2%; 4 molecules; 0.29 eV in the final-state part alone) and 0.07 eV for As (3%; 3 molecules; 0.03 eV in the final-state part alone). In tests on a few insulators and semiconductors, a line moved by 0.03 eV on average and 0.16 at most with the holes twice as far apart, at the same coverage (21 holes, in PBEsol); by 0.03 eV on average and 0.10 at most with a thicker slab (9 holes, in PBEsol); by 0.01 eV on average and 0.08 at most with a finer k-mesh (15 holes, in PBEsol); by 0.03 eV on average and 0.13 at most with a cutoff of 600 eV and exact projectors (9 holes, in r²SCAN). Between our thin slabs of one compound, the distance of the substrate's own lines from each other varies by up to about 0.4 eV (0.7 in SrTiO₃). No shift of a surface species from a free molecule was checked against measurements, and such a one also has the error of the face's vacuum level. The lines are for this coverage, and include the field of the species in the other cells. In three PBEsol tests outside metals, a quarter of the coverage moved a line by 0.14 to 0.37 eV, or 14 to 27% of the species' change to the vacuum level. A line also depends on its structure: bonds 0.02 Å shorter moved one molecule's Hf 4f by 0.22 eV.", "substrate": {"about": "Its own lines are of a hole on one atom near the clean slab's middle, which is only 4 Å under its outermost atoms, moved by their initial-state shifts to the mean of that element's atoms there.", "binding_energy_eV": {"Ga 2p3/2": {"r²SCAN": 1121.82, "HSE06": 1121.84, "PBEsol": 1121.66}, "As 3d5/2": {"r²SCAN": 45.7, "HSE06": 45.74, "PBEsol": 45.76}}, "electronic_permittivity_in_the_slab's_middle_in_r²SCAN": 11.7, "change_of_the_vacuum_level_from_the_clean_face's_in_r²SCAN_eV": -0.44}, "lines": [{"line": "In 3d5/2", "atom": "In1", "which_is": "In in C2H6In, bonded to 2 C, and to As of the surface", "atoms_like_it_with_itself": 1, "bond_lengths_ang": {"C": [2.16, 2.16], "surface As": [2.64]}, "height_over_the_clean_face's_outermost_heavy_atom_ang": 1.3, "binding_energy_eV": {"r²SCAN": 449.74, "HSE06": 449.74, "PBEsol": 449.6}, "shifts": [{"from": "free InMe3's In bonded to 3 C", "eV": {"r²SCAN": -0.75, "HSE06": -0.76, "PBEsol": -0.91}, "initial-state_part_in_r²SCAN_eV": 1.4, "final-state_part_in_r²SCAN_eV": -2.15}], "in_r²SCAN": {"bader_charge_without_and_with_the_hole_e": [1.07, 1.28], "species'_gain_of_bader_electrons_with_the_hole": 0.5, "correction_for_the_hole's_images_already_included_eV": 2.28}}, {"line": "C 1s", "atom": "C2", "which_is": "C in CH3, bonded to 3 H, and to Ga of the surface", "atoms_like_it_with_itself": 1, "bond_lengths_ang": {"H": [1.09, 1.09, 1.09], "surface Ga": [1.97]}, "height_over_the_clean_face's_outermost_heavy_atom_ang": 1.5, "binding_energy_eV": {"r²SCAN": 288.02, "HSE06": 288.0, "PBEsol": 288.1}, "shifts": [{"from": "free InMe3's C bonded to 3 H and In", "eV": {"r²SCAN": -1.33, "HSE06": -1.39, "PBEsol": -1.37}, "initial-state_part_in_r²SCAN_eV": 0.39, "final-state_part_in_r²SCAN_eV": -1.72}], "in_r²SCAN": {"bader_charge_without_and_with_the_hole_e": [-0.38, -1.22], "species'_gain_of_bader_electrons_with_the_hole": 0.39, "correction_for_the_hole's_images_already_included_eV": 2.36}}, {"line": "C 1s", "atom": "C3", "which_is": "C in C2H6In, bonded to 3 H and In", "atoms_like_it_with_itself": 2, "bond_lengths_ang": {"H": [1.09, 1.09, 1.09], "In": [2.16]}, "height_over_the_clean_face's_outermost_heavy_atom_ang": 2.0, "binding_energy_eV": {"r²SCAN": 288.58, "HSE06": 288.59, "PBEsol": 288.61}, "shifts": [{"from": "free InMe3's C bonded to 3 H and In", "eV": {"r²SCAN": -0.77, "HSE06": -0.79, "PBEsol": -0.87}, "initial-state_part_in_r²SCAN_eV": 1.1, "final-state_part_in_r²SCAN_eV": -1.87}], "in_r²SCAN": {"bader_charge_without_and_with_the_hole_e": [-0.44, -1.22], "species'_gain_of_bader_electrons_with_the_hole": 0.28, "correction_for_the_hole's_images_already_included_eV": 2.42}}, {"line": "Ga 2p3/2", "atom": "Ga4", "which_is": "surface Ga bonded to 3 As, and to C of the species", "atoms_like_it_with_itself": 1, "bond_lengths_ang": {"As": [2.45, 2.48, 2.55], "species C": [1.97]}, "height_over_the_clean_face's_outermost_heavy_atom_ang": -0.1, "binding_energy_eV": {"r²SCAN": 1121.4, "HSE06": 1121.41, "PBEsol": 1121.28}, "shifts": [{"from": "the substrate's own line", "eV": {"r²SCAN": -0.42, "HSE06": -0.43, "PBEsol": -0.37}, "initial-state_part_in_r²SCAN_eV": -0.71, "final-state_part_in_r²SCAN_eV": 0.29}], "in_r²SCAN": {"bader_charge_without_and_with_the_hole_e": [0.89, 0.89], "correction_for_the_hole's_images_already_included_eV": 2.16}}, {"line": "As 3d5/2", "atom": "As5", "which_is": "surface As bonded to 3 Ga, and to In of the species", "atoms_like_it_with_itself": 1, "bond_lengths_ang": {"Ga": [2.42, 2.46, 2.55], "species In": [2.64]}, "height_over_the_clean_face's_outermost_heavy_atom_ang": -0.2, "binding_energy_eV": {"r²SCAN": 45.78, "HSE06": 45.83, "PBEsol": 45.85}, "shifts": [{"from": "the substrate's own line", "eV": {"r²SCAN": 0.08, "HSE06": 0.1, "PBEsol": 0.09}, "initial-state_part_in_r²SCAN_eV": -0.07, "final-state_part_in_r²SCAN_eV": 0.15}], "in_r²SCAN": {"bader_charge_without_and_with_the_hole_e": [-0.78, -0.8], "correction_for_the_hole's_images_already_included_eV": 2.16}}], "agreement_of_the_functionals": {"shifts_whose_sign_they_agree_on": 4, "shifts_whose_sign_they_disagree_on": 0, "other_shifts_within_0.1_eV_of_zero_in_one_or_more": 1, "their_mean_span": "0.08 eV, or 11% of the shifts' mean size"}, "clean_face's_top_atoms'_binding_energies_in_r²SCAN_eV": ["As bonded to 3 Ga, 0.0 Å deep: 45.49", "Ga bonded to 3 As, 0.7 Å deep: 1122.11"], "structure": {"about": "In Å, with z along the outward normal. The atoms with lines are numbered, and the rest of the species and the slab's nearest atoms follow.", "cell_ang": [[11.98, 0.0, 0.0], [0.0, 11.295, 0.0], [0.0, 0.0, 22.0]], "atoms": ["In1 0.00 0.00 0.00", "C2 2.03 -4.62 0.25", "C3 1.94 0.62 0.72", "Ga4 2.24 -3.58 -1.41", "As5 0.13 -2.15 -1.54", "H 1.10 -5.17 0.25", "H 2.05 -3.93 1.10", "H 2.86 -5.32 0.35", "C -1.94 0.64 0.71", "H -2.72 0.57 -0.05", "H -1.89 1.66 1.10", "H -2.22 -0.04 1.51", "H 2.72 0.50 -0.03", "H 1.91 1.64 1.10", "H 2.20 -0.05 1.55", "Ga -2.01 -3.19 -1.97", "As 4.09 -1.98 -1.30", "Ga 0.11 -0.79 -3.58", "As 2.10 -4.97 -3.46", "Ga 2.11 2.42 -1.98", "Ga -1.92 2.44 -2.00", "As -3.95 -1.98 -1.30", "As 4.10 3.62 -1.32", "As 0.09 3.58 -1.30", "As -3.91 3.63 -1.32", "As 2.11 0.61 -3.56"]}, "run_times": ["the ground state of a slab in VASP, in PBEsol and then r²SCAN, with its answer to a field (73 atoms): 840 s on 16 vCPUs (AMD EPYC).", "the ground state of a slab in VASP, in PBEsol and then r²SCAN and then HSE06 (73 atoms): 1,077 s on 16 vCPUs (AMD EPYC).", "a core hole of a slab in VASP, in PBEsol and then r²SCAN, 5 runs (73 atoms): 353 to 463 s each on 16 vCPUs (AMD EPYC, Intel Xeon).", "a core hole of a slab in VASP, in PBEsol and then r²SCAN and then HSE06, 5 runs (73 atoms): 650 to 1,023 s each on 16 vCPUs (AMD EPYC)."]}